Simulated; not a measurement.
{"fragment": "Ir(CH3C(O)CHC(CH2)O)", "formula": "IrC5H6O2", "face": "IrSi(011)", "about": "Part of a network of reactions for the thermal atomic layer deposition of IrSi on itself. The slab was cut from the crystal at rev-vdW-DF2's lattice (a = 5.556, b = 3.295, c = 6.265 Å), and is 7.4 Å thick, with its lowest 50% of atoms held and Si outermost. In rev-vdW-DF2 it had the lowest surface energy, by only 1 to 3%, of 38 endings of 9 low-index faces that aren't polar, each in its smallest cell, at chemical potentials midway between those of the film's equilibria with its two neighbouring solids. In rev-vdW-DF2's tests of this slab with Cl, CO and an adatom, a finer k-mesh than the energies' moved an energy of adsorption by up to 0.03 eV (1.6%), and more held layers by 0.07 eV (4.1%), where the percentages are of those energies' mean size.", "method": "Plane-wave PAW DFT. rev-vdW-DF2 made the structures and vibrations, from starts that learned potentials proposed, and r²SCAN+rVV10, optB88-vdW and RPBE are single points on those structures. optB88-vdW is close kin to rev-vdW-DF2, so their agreement shows little, and RPBE has no dispersion, so it binds large fragments too weakly. A star marks what is adsorbed. Each fragment is alone in its cell on a clean face, where a film that grows is crowded and rough. Energies are electronic, with no zero-point energy unless they say so. The slab is Ir48Si48, with its lowest 48 atoms held, in a cell of 1.57 nm² by 25 Å, with a dipole correction. Its k-mesh is 2×2 shifted for structures and 2×2 shifted for energies, which are extrapolated from a Gaussian smearing of 0.2 eV. Each energy had a search for lower electronic states. rev-vdW-DF2's also tested for a magnet, and the other methods have spin only where it found one. Free molecules and solids were relaxed in rev-vdW-DF2 too, in cells and meshes of their own, and each method has one cutoff for them and the slab. Atoms count as bonded within 1.22 times the sum of their covalent radii plus 0.1 Å, and hollows of different stacking aren't told apart. Wavenumbers are with the slab held still, so by the reduced mass the stretch of a bond to one of its atoms is too low, by up to about half where that atom is much the lighter.", "search": "The learned potential PET-MAD relaxed 112 starts, which were made by docking it at random sites. It then tried 96 changes to the lowest. Another learned potential relaxed 144 more starts. DFT relaxed 5 of the proposed structures.", "known_errors": ["Against 9 binding energies of H, O and small molecules on Ru, Rh and Ir, derived from measurements, the mean absolute error was 0.33 eV (29% of the mean size) in rev-vdW-DF2, 0.49 (43%) in r²SCAN+rVV10, 0.33 (29%) in optB88-vdW and 0.29 (25%) in RPBE. In rev-vdW-DF2, all of them were too strong. RPBE's error is mostly that of NH₃ and two alkanes, which it binds too weakly or not at all. In rev-vdW-DF2, 7 differences between them of over 0.2 eV (0.61 on average) were 25% off, and 100% had the right sign. So rev-vdW-DF2 missed our pass mark (0.2 eV and 25%, with differences under 50% off and 85% right in sign). Trends between faces are barely tested. No measured case had a halogen, a precursor or a large ligand, or was on Mo or a compound.", "In all 26 whole reactions that were checked against tabulated enthalpies (of metal halides, carbonyls and RuO₄), all four methods put the way from the gaseous precursor to the film too far uphill, by a mean 1.6 to 1.9 eV a molecule (47% to 57% of the mean size). Their spread doesn't show this error, and how it's shared among the steps is unknown.", "A random 75 early fragments were searched again, about three times as hard and from another seed. In rev-vdW-DF2 that found a state over 0.1 eV lower (3% of a mean formation energy) in 6 of them, by at most 0.8 eV. The larger ones among them had had about 50 to 65 starts on PET-MAD, where later ones have 112."], "first_starts_that_became_something_else_on_PET-MAD": {"IrO(CH3C(O)CHCCH2)*": 1}, "formation_energy_eV": {"reaction": "Ir(solid) + 5 CH4(g) + 2 H2O(g) → Ir(CH3C(O)CHC(CH2)O)* + 9 H2(g)", "rev-vdW-DF2": 4.86, "r²SCAN+rVV10": 5.26, "optB88-vdW": 4.69, "RPBE": 6.84, "range": "2.15 eV, 40% of their mean size (0.57 eV without RPBE)", "signs": "agree"}, "in_rev-vdW-DF2": {"bonded": "Ir to 4 Ir and 2 Si; C to 1 Si (×2)", "bonds_to_the_slab_Å": {"Ir1–Si(s)": [2.27, 2.44], "Ir1–Ir(s)": [2.64, 2.76, 2.84, 2.96], "C2–Si(s)": [2.0], "C7–Si(s)": [2.14]}, "own_bonds_Å": {"C2–C5": 1.47, "Ir1–O6": 2.13, "C5–O6": 1.27, "C5–C7": 1.49, "C7–C9": 1.47, "C9–C10": 1.5, "Ir1–O14": 2.17, "C9–O14": 1.26}, "bader_charge_e": -1.46, "bader_charges_e": {"Ir1": -0.3, "C2": -0.53, "C5": 0.8, "O6": -1.08, "C7": -0.4, "C9": 0.83, "C10": 0.0, "O14": -1.06}, "work_function_eV": {"clean": 4.95, "with_it": 4.31}, "d_band_centre_of_the_bonded_atoms_when_clean_eV": -2.11, "largest_move_of_a_slab_atom_Å": 0.4, "poses_and_their_eV_above_it_on_the_structures_mesh": [["Ir to 4 Ir and 2 Si; C to 1 Si; O to 1 Si", 0.0], ["Ir to 4 Ir and 2 Si; C to 1 Si (×2)", 0.0], ["Ir to 4 Ir and 2 Si; C to 1 Si; O to 1 Si", 0.06], ["Ir to 4 Ir and 2 Si; C to 1 Si; O to 1 Si", 0.18], ["Ir to 2 Ir and 2 Si; C to 1 Si", 0.79]], "structure_Å": "Ir1 0.00 0.00 0.79; C2 0.61 -3.89 2.14; H3 1.43 -4.49 2.58; H4 -0.37 -4.16 2.54; C5 0.83 -2.44 2.16; O6 -0.20 -1.70 2.07; C7 2.21 -1.88 2.18; H8 2.92 -2.55 2.67; C9 2.29 -0.50 2.66; C10 3.46 -0.11 3.51; H11 3.38 0.95 3.81; H12 3.54 -0.75 4.39; H13 4.38 -0.24 2.91; O14 1.49 0.41 2.31; Si(s) 0.09 0.08 -1.65; Ir(s) 0.77 -2.16 -1.06; Ir(s) 0.30 2.37 -0.74; Ir(s) 2.34 0.46 -0.59; Ir(s) -1.83 -1.18 -0.71; Si(s) -1.80 1.30 0.34; Si(s) 0.55 -4.33 0.19; Si(s) 2.91 -1.83 0.16"}, "run_times": ["a search for a fragment's poses with the learned potential PET-MAD (110 atoms): 1,004 s on 16 vCPUs (Intel Xeon).", "relaxations with a learned potential, and not DFT (110 atoms): 29 s on one shared H100.", "rev-vdW-DF2 relaxation of a slab, 6 runs (96 to 110 atoms): 55 to 904 s each on 16 vCPUs (AMD EPYC, Intel Xeon).", "rev-vdW-DF2 single point on a slab, with a search for lower electronic states, 4 runs (96 to 110 atoms): 29 to 369 s each on 16 vCPUs (AMD EPYC).", "r²SCAN+rVV10 single point on a slab, with a search for lower electronic states, 2 runs (96 to 110 atoms): 116 to 164 s each on 16 vCPUs (AMD EPYC).", "optB88-vdW single point on a slab, with a search for lower electronic states, 2 runs (96 to 110 atoms): 31 to 44 s each on 16 vCPUs (AMD EPYC).", "RPBE single point on a slab, with a search for lower electronic states, 2 runs (96 to 110 atoms): 21 to 92 s each on 16 vCPUs (AMD EPYC, Intel Xeon).", "rev-vdW-DF2 force constants of an adsorbate by finite differences in the DFT code, 3 runs (110 atoms): 555 to 2,275 s each on 16 vCPUs (AMD EPYC, Intel Xeon)."]}